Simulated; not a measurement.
{"series": "Ge on Sb in AlSb", "what_changes": "the dopant's concentration, and with it the shape of its ordered array", "about": "These values are gathered from the members' own records, and the series may have further members that aren't given here. A pair of members is compared in the methods that have both. The methods disagree on it if two put it in opposite orders, each by more than any stated margin, and it's otherwise too close to tell if one is within that margin. Signs are counted likewise. A percentage is null where the mean size is within the margin. Agreement between methods doesn't show that they're right.", "quantities": [{"quantity": "free electrons for each dopant, with holes negative", "methods_and_checks": ["Plane-wave PAW calculations in VASP 6.6.1 (our patched build) of ordered supercells with the undoped lattice, on r²SCAN's structures (with rVV10 in a layered host), with no spin–orbit coupling. Our own script unfolds their bands onto the host's."], "members": [{"member": "1.56% of the Sb sites (2.7×10²⁰ cm⁻³)", "r²SCAN": -1.0, "TASK": -1.0, "LAK": -1.0}, {"member": "3.12% of the Sb sites (5.4×10²⁰ cm⁻³)", "HSE06": -1.0, "r²SCAN": -1.0, "TASK": -1.0, "LAK": -1.0}, {"member": "6.25% of the Sb sites (1.1×10²¹ cm⁻³)", "HSE06": -1.0, "r²SCAN": -1.0, "TASK": -1.0, "LAK": -1.0}], "agreement": {"margin": 0.15, "all methods": {"on_each_member's_sign": {"agree": 3, "disagree": 0}, "on_each_pair's_order": {"agree": 0, "disagree": 0, "too_close_to_tell": 3}}, "TASK against r²SCAN": {"on_each_member's_sign": {"agree": 3, "disagree": 0}, "on_each_pair's_order": {"agree": 0, "disagree": 0, "too_close_to_tell": 3}, "mean_difference": 0.0, "mean_absolute_difference_as_percent_of_the_mean_size": 0.0, "mean_absolute_difference_in_changes_between_members_as_percent_of_their_mean_size": null}, "LAK against r²SCAN": {"on_each_member's_sign": {"agree": 3, "disagree": 0}, "on_each_pair's_order": {"agree": 0, "disagree": 0, "too_close_to_tell": 3}, "mean_difference": 0.0, "mean_absolute_difference_as_percent_of_the_mean_size": 0.0, "mean_absolute_difference_in_changes_between_members_as_percent_of_their_mean_size": null}, "HSE06 against r²SCAN": {"on_each_member's_sign": {"agree": 2, "disagree": 0}, "on_each_pair's_order": {"agree": 0, "disagree": 0, "too_close_to_tell": 1}, "mean_difference": 0.0, "mean_absolute_difference_as_percent_of_the_mean_size": 0.0, "mean_absolute_difference_in_changes_between_members_as_percent_of_their_mean_size": null}}}, {"quantity": "the change in the gap between the host's band edges, at the undoped lattice, in eV", "methods_and_checks": ["Plane-wave PAW calculations in VASP 6.6.1 (our patched build) of ordered supercells with the undoped lattice, on r²SCAN's structures (with rVV10 in a layered host), with no spin–orbit coupling. Our own script unfolds their bands onto the host's. None of these functionals has the carriers' dynamical screening, which narrows a real doped crystal's gap, and only the hybrid has part of their exchange. The gap's narrowing by carriers missed our check: for Si in β-Ga₂O₃ and Zn in GaAs, HSE06 gave only about 12% of that inferred from measurements, and the meta-GGAs about 5%. For 11 isovalent dopants in tetrahedral hosts and In₂O₃, HSE06's change of gap, with the lattice free, always had the measured sign, and a median error of 0.02 eV, or 18% (15 to 34% in the meta-GGAs). It missed our check on the differences between one host's dopants. The array's shape matters. For 147 dopants in two shapes of cell, scaled to one concentration, r²SCAN's change of gap differed by a median of 0.012 eV (28% of it), and for one in ten by over 0.04 eV, or more than its own size. The edges are the host's own, at Γ and at 0.88 of the way from Γ to X, and each is the mean of any states that the dopant splits, at one k-point of the cell. Its own states, a split-off one or another valley may lie further into the gap."], "members": [{"member": "1.56% of the Sb sites (2.7×10²⁰ cm⁻³)", "r²SCAN": -0.022, "TASK": -0.028, "LAK": -0.023}, {"member": "3.12% of the Sb sites (5.4×10²⁰ cm⁻³)", "HSE06": -0.048, "r²SCAN": -0.029, "TASK": -0.037, "LAK": -0.03}, {"member": "6.25% of the Sb sites (1.1×10²¹ cm⁻³)", "HSE06": -0.072, "r²SCAN": -0.046, "TASK": -0.059, "LAK": -0.047}], "agreement": {"margin": 0.01, "all methods": {"on_each_member's_sign": {"agree": 3, "disagree": 0}, "on_each_pair's_order": {"agree": 2, "disagree": 0, "too_close_to_tell": 1}}, "TASK against r²SCAN": {"on_each_member's_sign": {"agree": 3, "disagree": 0}, "on_each_pair's_order": {"agree": 2, "disagree": 0, "too_close_to_tell": 1}, "mean_difference": -0.009, "mean_absolute_difference_as_percent_of_the_mean_size": 27.8, "mean_absolute_difference_in_changes_between_members_as_percent_of_their_mean_size": 29.2}, "LAK against r²SCAN": {"on_each_member's_sign": {"agree": 3, "disagree": 0}, "on_each_pair's_order": {"agree": 2, "disagree": 0, "too_close_to_tell": 1}, "mean_difference": -0.001, "mean_absolute_difference_as_percent_of_the_mean_size": 3.1, "mean_absolute_difference_in_changes_between_members_as_percent_of_their_mean_size": 0.0}, "HSE06 against r²SCAN": {"on_each_member's_sign": {"agree": 2, "disagree": 0}, "on_each_pair's_order": {"agree": 1, "disagree": 0}, "mean_difference": -0.0225, "mean_absolute_difference_as_percent_of_the_mean_size": 60.0, "mean_absolute_difference_in_changes_between_members_as_percent_of_their_mean_size": 41.2}}}, {"quantity": "the change in the gap once the lattice is free, in eV", "methods_and_checks": ["Plane-wave PAW calculations in VASP 6.6.1 (our patched build) of ordered supercells with the undoped lattice, on r²SCAN's structures (with rVV10 in a layered host), with no spin–orbit coupling. Our own script unfolds their bands onto the host's. None of these functionals has the carriers' dynamical screening, which narrows a real doped crystal's gap, and only the hybrid has part of their exchange. The gap's narrowing by carriers missed our check: for Si in β-Ga₂O₃ and Zn in GaAs, HSE06 gave only about 12% of that inferred from measurements, and the meta-GGAs about 5%. For 11 isovalent dopants in tetrahedral hosts and In₂O₃, HSE06's change of gap, with the lattice free, always had the measured sign, and a median error of 0.02 eV, or 18% (15 to 34% in the meta-GGAs). It missed our check on the differences between one host's dopants. The array's shape matters. For 147 dopants in two shapes of cell, scaled to one concentration, r²SCAN's change of gap differed by a median of 0.012 eV (28% of it), and for one in ten by over 0.04 eV, or more than its own size. The edges are the host's own, at Γ and at 0.88 of the way from Γ to X, and each is the mean of any states that the dopant splits, at one k-point of the cell. Its own states, a split-off one or another valley may lie further into the gap. To that is added the undoped host's change of gap, in r²SCAN, under the strain that would free the doped cell."], "members": [{"member": "1.56% of the Sb sites (2.7×10²⁰ cm⁻³)", "r²SCAN": -0.026, "TASK": -0.032, "LAK": -0.027}, {"member": "3.12% of the Sb sites (5.4×10²⁰ cm⁻³)", "HSE06": -0.057, "r²SCAN": -0.038, "TASK": -0.046, "LAK": -0.039}, {"member": "6.25% of the Sb sites (1.1×10²¹ cm⁻³)", "HSE06": -0.09, "r²SCAN": -0.064, "TASK": -0.077, "LAK": -0.065}], "agreement": {"margin": 0.01, "all methods": {"on_each_member's_sign": {"agree": 3, "disagree": 0}, "on_each_pair's_order": {"agree": 3, "disagree": 0}}, "TASK against r²SCAN": {"on_each_member's_sign": {"agree": 3, "disagree": 0}, "on_each_pair's_order": {"agree": 3, "disagree": 0}, "mean_difference": -0.009, "mean_absolute_difference_as_percent_of_the_mean_size": 21.1, "mean_absolute_difference_in_changes_between_members_as_percent_of_their_mean_size": 18.4}, "LAK against r²SCAN": {"on_each_member's_sign": {"agree": 3, "disagree": 0}, "on_each_pair's_order": {"agree": 3, "disagree": 0}, "mean_difference": -0.001, "mean_absolute_difference_as_percent_of_the_mean_size": 2.3, "mean_absolute_difference_in_changes_between_members_as_percent_of_their_mean_size": 0.0}, "HSE06 against r²SCAN": {"on_each_member's_sign": {"agree": 2, "disagree": 0}, "on_each_pair's_order": {"agree": 1, "disagree": 0}, "mean_difference": -0.0225, "mean_absolute_difference_as_percent_of_the_mean_size": 44.1, "mean_absolute_difference_in_changes_between_members_as_percent_of_their_mean_size": 26.9}}}, {"quantity": "the Fermi level's depth into the valence band, in eV", "methods_and_checks": ["Plane-wave PAW calculations in VASP 6.6.1 (our patched build) of ordered supercells with the undoped lattice, on r²SCAN's structures (with rVV10 in a layered host), with no spin–orbit coupling. Our own script unfolds their bands onto the host's. The rise of the absorption edge, or of the Fermi level over the valence edge, missed our check: for 10 donors in oxides and GaN, HSE06's was always above the measured one, by a median of 0.24 eV, or 82%, and the meta-GGAs' by 0.23 to 0.29 eV. It had the right order in 39 of the 41 pairs of one lab's samples that differ by over 0.05 eV. Between two shapes of cell, for 120 donors and acceptors in r²SCAN, the dopant's effect on the Fermi level differed by a median of 0.006 eV (2% of its depth), and for one in ten by over 0.04 eV (9%). Its effect on the mass differed by under 4% of the mass for nine in ten."], "members": [{"member": "1.56% of the Sb sites (2.7×10²⁰ cm⁻³)", "r²SCAN": 0.109, "TASK": 0.113, "LAK": 0.113}, {"member": "3.12% of the Sb sites (5.4×10²⁰ cm⁻³)", "HSE06": 0.176, "r²SCAN": 0.17, "TASK": 0.176, "LAK": 0.176}, {"member": "6.25% of the Sb sites (1.1×10²¹ cm⁻³)", "HSE06": 0.273, "r²SCAN": 0.263, "TASK": 0.272, "LAK": 0.272}], "agreement": {"margin": 0.03, "all methods": {"on_each_member's_sign": {"agree": 3, "disagree": 0}, "on_each_pair's_order": {"agree": 3, "disagree": 0}}, "TASK against r²SCAN": {"on_each_member's_sign": {"agree": 3, "disagree": 0}, "on_each_pair's_order": {"agree": 3, "disagree": 0}, "mean_difference": 0.00633, "mean_absolute_difference_as_percent_of_the_mean_size": 3.5, "mean_absolute_difference_in_changes_between_members_as_percent_of_their_mean_size": 3.2}, "LAK against r²SCAN": {"on_each_member's_sign": {"agree": 3, "disagree": 0}, "on_each_pair's_order": {"agree": 3, "disagree": 0}, "mean_difference": 0.00633, "mean_absolute_difference_as_percent_of_the_mean_size": 3.5, "mean_absolute_difference_in_changes_between_members_as_percent_of_their_mean_size": 3.2}, "HSE06 against r²SCAN": {"on_each_member's_sign": {"agree": 2, "disagree": 0}, "on_each_pair's_order": {"agree": 1, "disagree": 0}, "mean_difference": 0.008, "mean_absolute_difference_as_percent_of_the_mean_size": 3.7, "mean_absolute_difference_in_changes_between_members_as_percent_of_their_mean_size": 4.3}}}, {"quantity": "the holes' optical mass, in free electron masses", "methods_and_checks": ["Plane-wave PAW calculations in VASP 6.6.1 (our patched build) of ordered supercells with the undoped lattice, on r²SCAN's structures (with rVV10 in a layered host), with no spin–orbit coupling. Our own script unfolds their bands onto the host's. The masses missed our check against measured plasma energies: for 10 pairs of host and dopant, HSE06's median error was 32%, and the meta-GGAs' 19 to 34%. In HSE06, Mo in In₂O₃ got no mass, and counts as a miss. P in Ge was within 1%, Sn in In₂O₃ about 10% too light, C in GaAs 45% too heavy, and Nb in SrTiO₃ 65% too light. Two labs' masses for Al in ZnO themselves differ by a factor of 1.8. Between two shapes of cell, for 120 donors and acceptors in r²SCAN, the dopant's effect on the Fermi level differed by a median of 0.006 eV (2% of its depth), and for one in ten by over 0.04 eV (9%). Its effect on the mass differed by under 4% of the mass for nine in ten."], "members": [{"member": "1.56% of the Sb sites (2.7×10²⁰ cm⁻³)", "r²SCAN": 0.396, "TASK": 0.392, "LAK": 0.402}, {"member": "3.12% of the Sb sites (5.4×10²⁰ cm⁻³)", "HSE06": 0.404, "r²SCAN": 0.411, "TASK": 0.404, "LAK": 0.415}, {"member": "6.25% of the Sb sites (1.1×10²¹ cm⁻³)", "HSE06": 0.426, "r²SCAN": 0.435, "TASK": 0.429, "LAK": 0.439}], "agreement": {"margin": 0.03, "all methods": {"on_each_member's_sign": {"agree": 3, "disagree": 0}, "on_each_pair's_order": {"agree": 1, "disagree": 0, "too_close_to_tell": 2}}, "TASK against r²SCAN": {"on_each_member's_sign": {"agree": 3, "disagree": 0}, "on_each_pair's_order": {"agree": 1, "disagree": 0, "too_close_to_tell": 2}, "mean_difference": -0.00567, "mean_absolute_difference_as_percent_of_the_mean_size": 1.4, "mean_absolute_difference_in_changes_between_members_as_percent_of_their_mean_size": null}, "LAK against r²SCAN": {"on_each_member's_sign": {"agree": 3, "disagree": 0}, "on_each_pair's_order": {"agree": 1, "disagree": 0, "too_close_to_tell": 2}, "mean_difference": 0.00467, "mean_absolute_difference_as_percent_of_the_mean_size": 1.1, "mean_absolute_difference_in_changes_between_members_as_percent_of_their_mean_size": null}, "HSE06 against r²SCAN": {"on_each_member's_sign": {"agree": 2, "disagree": 0}, "on_each_pair's_order": {"agree": 0, "disagree": 0, "too_close_to_tell": 1}, "mean_difference": -0.008, "mean_absolute_difference_as_percent_of_the_mean_size": 1.9, "mean_absolute_difference_in_changes_between_members_as_percent_of_their_mean_size": null}}}, {"quantity": "the holes' optical mass over that of the undoped host's rigid bands with as many, less one, in %", "methods_and_checks": ["Plane-wave PAW calculations in VASP 6.6.1 (our patched build) of ordered supercells with the undoped lattice, on r²SCAN's structures (with rVV10 in a layered host), with no spin–orbit coupling. Our own script unfolds their bands onto the host's. Between two shapes of cell, for 120 donors and acceptors in r²SCAN, the dopant's effect on the Fermi level differed by a median of 0.006 eV (2% of its depth), and for one in ten by over 0.04 eV (9%). Its effect on the mass differed by under 4% of the mass for nine in ten."], "members": [{"member": "1.56% of the Sb sites (2.7×10²⁰ cm⁻³)", "r²SCAN": 2.0, "TASK": 2.0, "LAK": 2.0}, {"member": "3.12% of the Sb sites (5.4×10²⁰ cm⁻³)", "HSE06": 0.0, "r²SCAN": 1.0, "TASK": 1.0, "LAK": 1.0}, {"member": "6.25% of the Sb sites (1.1×10²¹ cm⁻³)", "HSE06": -1.0, "r²SCAN": 0.0, "TASK": 0.0, "LAK": 0.0}], "agreement": {"margin": 8.0, "all methods": {"on_each_member's_sign": {"agree": 0, "disagree": 0, "too_close_to_tell": 3}, "on_each_pair's_order": {"agree": 0, "disagree": 0, "too_close_to_tell": 3}}, "TASK against r²SCAN": {"on_each_member's_sign": {"agree": 0, "disagree": 0, "too_close_to_tell": 3}, "on_each_pair's_order": {"agree": 0, "disagree": 0, "too_close_to_tell": 3}, "mean_difference": 0.0, "mean_absolute_difference_as_percent_of_the_mean_size": null, "mean_absolute_difference_in_changes_between_members_as_percent_of_their_mean_size": null}, "LAK against r²SCAN": {"on_each_member's_sign": {"agree": 0, "disagree": 0, "too_close_to_tell": 3}, "on_each_pair's_order": {"agree": 0, "disagree": 0, "too_close_to_tell": 3}, "mean_difference": 0.0, "mean_absolute_difference_as_percent_of_the_mean_size": null, "mean_absolute_difference_in_changes_between_members_as_percent_of_their_mean_size": null}, "HSE06 against r²SCAN": {"on_each_member's_sign": {"agree": 0, "disagree": 0, "too_close_to_tell": 2}, "on_each_pair's_order": {"agree": 0, "disagree": 0, "too_close_to_tell": 1}, "mean_difference": -1.0, "mean_absolute_difference_as_percent_of_the_mean_size": null, "mean_absolute_difference_in_changes_between_members_as_percent_of_their_mean_size": null}}}, {"quantity": "the lattice's mean linear strain over the dopants' density, in Å³", "methods_and_checks": ["r²SCAN in VASP 6.6.1 (our patched build): the stress of an ordered supercell, relaxed at the undoped lattice, over the host's stiffness. Against measured lattices, for 17 dopants in Si, Ge, diamond, GaAs, GaSb and two oxides, the median error in the strain over the dopants' density was 0.25 Å³, or 9%, with every sign right, which passed our check. In those oxides, Nb's in SrTiO₃ was 1% too large, and Sn's in In₂O₃ 37% too small. It has no layered host."], "members": [{"member": "1.56% of the Sb sites (2.7×10²⁰ cm⁻³)", "r²SCAN": -4.13}, {"member": "3.12% of the Sb sites (5.4×10²⁰ cm⁻³)", "r²SCAN": -4.11}, {"member": "6.25% of the Sb sites (1.1×10²¹ cm⁻³)", "r²SCAN": -4.09}]}]}